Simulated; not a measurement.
{"formula": "Sr3CaMn2O8", "space_group": "P4mm", "property": "infrared spectrum", "method": {"name": "r²SCAN+U (U = 1.7 eV on Mn), from the harmonic vibrations at Γ and the Born charges, with those charges from Berry phases, and with the electronic permittivity in HSE06", "program": "dft", "known_error": "In our tests of r²SCAN on 200 measured infrared and Raman lines of 41 crystals, half of the frequencies were within 1.6% and nine in ten within 7%, soft ones worst, but no intensity was compared with a measurement; none of those tests was on a magnet."}, "notes": ["In our tests HSE06's electronic permittivity was 5% below the measured one in MnO, and 7 to 25% below PBEsol+U's in four oxides.", "By symmetry, the optical modes are 2B1, seen in Raman spectra alone; and 11A1 + 13E, seen in both Raman and infrared spectra.", "Only a few kinds of bond are examined in naming a mode's motion, so it may also stretch others.", "The magnetic order has less symmetry than the atoms, and the modes are averaged over its domains, so any splitting that it causes is left out.", "The lines are at their harmonic, transverse frequencies. Stability away from Γ wasn't calculated. Intensities are areas, averaged over directions and for a mole of the formula as it's written. A relative one has the largest as 100, and is null where symmetry forbids the line. Brackets give the direction of the field that is absorbed. Only the main shares of the kinetic energy are given.", "The remaining notes are on the crystal's structure and ground state.", "In our tests on oxides, the gap in r²SCAN with a U missed measured ones by 0.5 eV on average, and was about as often too wide as too narrow.", "r²SCAN+U can choose the wrong magnetic order, or give one to a crystal that really has none."], "structure": {"cell": {"a": 3.765, "c": 12.336}, "sites": [["Sr", "1a", 0, 0, 0], ["Sr", "1a", 0, 0, 0.292], ["Sr", "1b", 0.5, 0.5, 0.5061], ["Ca", "1b", 0.5, 0.5, 0.7916], ["Mn", "1a", 0, 0, 0.6535], ["Mn", "1b", 0.5, 0.5, 0.1448], ["O", "1a", 0, 0, 0.4952], ["O", "1a", 0, 0, 0.8066], ["O", "1b", 0.5, 0.5, 0.3029], ["O", "1b", 0.5, 0.5, 0.9855], ["O", "2c", 0.5, 0, 0.1457], ["O", "2c", 0.5, 0, 0.6557]], "relaxed_in": "r²SCAN+U (U = 1.7 eV on Mn)", "starting_structure": "a calculated one from the Materials Project"}, "values": {"infrared_active_lines": 24, "strongest_line_cm-1": 328, "its_intensity_km_per_mol": 6417, "total_intensity_km_per_mol": 18992, "highest_polar_longitudinal_frequency_cm-1": 779, "lines": [{"frequency_cm-1": 78, "symmetry": "E (⊥ c)", "relative_intensity": 0, "raman_active": true, "kinetic_energy": "Sr 51%, O 24%, Mn 22%"}, {"frequency_cm-1": 116, "symmetry": "E (⊥ c)", "relative_intensity": 0, "raman_active": true, "kinetic_energy": "Sr 62%, Ca 35%"}, {"frequency_cm-1": 137, "symmetry": "E (⊥ c)", "relative_intensity": 2, "raman_active": true, "kinetic_energy": "Sr 53%, Ca 43%"}, {"frequency_cm-1": 153, "symmetry": "A1 (∥ c)", "relative_intensity": 0, "raman_active": true, "kinetic_energy": "Sr 53%, O 22%, Mn 21%"}, {"frequency_cm-1": 160, "symmetry": "E (⊥ c)", "relative_intensity": 12, "raman_active": true, "kinetic_energy": "Sr 42%, O 35%, Mn 17%"}, {"frequency_cm-1": 189, "symmetry": "A1 (∥ c)", "relative_intensity": 0, "raman_active": true, "kinetic_energy": "Sr 81%"}, {"frequency_cm-1": 194, "symmetry": "E (⊥ c)", "relative_intensity": 6, "raman_active": true, "kinetic_energy": "Sr 40%, Mn 33%, O 27%"}, {"frequency_cm-1": 217, "symmetry": "A1 (∥ c)", "relative_intensity": 0, "raman_active": true, "kinetic_energy": "Sr 51%, Mn 37%"}, {"frequency_cm-1": 229, "symmetry": "A1 (∥ c)", "relative_intensity": 7, "raman_active": true, "kinetic_energy": "Sr 48%, Mn 27%, O 24%"}, {"frequency_cm-1": 255, "symmetry": "A1 (∥ c)", "relative_intensity": 4, "raman_active": true, "kinetic_energy": "Ca 79%"}, {"frequency_cm-1": 269, "symmetry": "E (⊥ c)", "relative_intensity": 0, "raman_active": true, "kinetic_energy": "O 88%"}, {"frequency_cm-1": 292, "symmetry": "E (⊥ c)", "relative_intensity": 2, "raman_active": true, "kinetic_energy": "O 99%"}, {"frequency_cm-1": 305, "symmetry": "B1", "relative_intensity": null, "raman_active": true, "kinetic_energy": "O 100%"}, {"frequency_cm-1": 306, "symmetry": "E (⊥ c)", "relative_intensity": 0, "raman_active": true, "kinetic_energy": "O 98%"}, {"frequency_cm-1": 316, "symmetry": "E (⊥ c)", "relative_intensity": 0, "raman_active": true, "kinetic_energy": "O 97%"}, {"frequency_cm-1": 328, "symmetry": "E (⊥ c)", "relative_intensity": 100, "raman_active": true, "kinetic_energy": "O 51%, Mn 48%", "motion": "stretches Mn–O"}, {"frequency_cm-1": 329, "symmetry": "B1", "relative_intensity": null, "raman_active": true, "kinetic_energy": "O 100%"}, {"frequency_cm-1": 332, "symmetry": "E (⊥ c)", "relative_intensity": 30, "raman_active": true, "kinetic_energy": "O 54%, Mn 46%", "motion": "stretches Mn–O"}, {"frequency_cm-1": 389, "symmetry": "A1 (∥ c)", "relative_intensity": 41, "raman_active": true, "kinetic_energy": "O 51%, Mn 48%", "motion": "stretches Mn–O"}, {"frequency_cm-1": 439, "symmetry": "A1 (∥ c)", "relative_intensity": 1, "raman_active": true, "kinetic_energy": "O 89%"}, {"frequency_cm-1": 460, "symmetry": "A1 (∥ c)", "relative_intensity": 7, "raman_active": true, "kinetic_energy": "O 97%"}, {"frequency_cm-1": 531, "symmetry": "A1 (∥ c)", "relative_intensity": 0, "raman_active": true, "kinetic_energy": "O 98%", "motion": "stretches Mn–O"}, {"frequency_cm-1": 536, "symmetry": "E (⊥ c)", "relative_intensity": 37, "raman_active": true, "kinetic_energy": "O 99%", "motion": "stretches Mn–O"}, {"frequency_cm-1": 550, "symmetry": "E (⊥ c)", "relative_intensity": 40, "raman_active": true, "kinetic_energy": "O 99%", "motion": "stretches Mn–O"}, {"frequency_cm-1": 569, "symmetry": "A1 (∥ c)", "relative_intensity": 0, "raman_active": true, "kinetic_energy": "O 83%", "motion": "stretches Mn–O"}, {"frequency_cm-1": 646, "symmetry": "A1 (∥ c)", "relative_intensity": 4, "raman_active": true, "kinetic_energy": "O 88%", "motion": "stretches Mn–O"}]}, "ground_state": {"method": "r²SCAN+U", "program": "dft", "energy_above_hull_meV_per_atom": 14, "magnetic_order": "antiferromagnetic"}, "notes_on_the_results": {"notes": ["The Born charges, as means over directions and each element's atoms, are 2.50 for Sr, 2.49 for Ca, 5.67 for Mn and −2.66 for O. A line's dipole needn't follow from the mean Born charges, since their principal values run from 3.77 to 6.64 for Mn and from −6.02 to −1.14 for O."]}, "run_times": {"this_property": ["r²SCAN+U finite-difference Γ-point phonons with their ground state (28 atoms, 64 k-points, spin-polarised): 13 min on 16 vCPUs (Intel Xeon).", "r²SCAN+U single point with Berry-phase polarisation, 37 runs (28 atoms, 147 k-points, spin-polarised): 11 s to 1.8 min each on 16 vCPUs, summing to 28 min.", "HSE06 single point (28 atoms, 32 k-points, spin-polarised): 41 s on 16 vCPUs (AMD EPYC).", "HSE06 DFPT permittivity and Born charges with their ground state (28 atoms, 32 k-points, spin-polarised): 31 min on 32 vCPUs (AMD EPYC).", "Together these used 28 vCPU-hours."]}}